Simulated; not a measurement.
{"formula": "Ni2V2O7", "space_group": "C2/m", "property": "electronic permittivity and Born charges", "method": {"name": "HSE06 perturbation theory, with the ions held, on the structure from r²SCAN+U (U = 2.4 eV on Ni and 1 eV on V), in its magnetic order", "program": "dft", "known_error": "In our tests of HSE06 on 15 magnetic insulators, beside four in which it gave no value or didn't finish, the electronic permittivity was typically 6% from the measured one, and no crystal's mean error was much over 10%, except in two compounds of Eu, whose values were 20 and 51% too high."}, "notes": ["The indices and the reflectance, at normal incidence, hold well below the gap and above the vibrations, and the polarisability is by Clausius and Mossotti's relation. A single permittivity is a mean over directions, and the single index and the reflectance follow from the mean electronic permittivity. The principal indices are listed lowest first, and the birefringence is their spread.", "Tensors have x along a and y in the plane of a and b, and a Born tensor is that of the atom at its site's listed position, with a row for each direction of the field. An element's sites are numbered in the structure's order.", "The structure's stability wasn't tested in HSE06.", "The remaining notes are on the crystal's structure and ground state.", "In our tests on oxides of divalent Mn or Ni, the gap in r²SCAN with a U was mostly too narrow, by up to 1.8 eV.", "r²SCAN+U can choose the wrong magnetic order, or give one to a crystal that really has none."], "structure": {"cell": {"a": 6.245, "b": 8.577, "c": 4.94, "beta": 101.1}, "sites": [["Ni", "4g", 0, 0.317, 0], ["V", "4i", 0.249, 0, 0.3936], ["O", "2c", 0, 0, 0.5], ["O", "4i", 0.4181, 0, 0.7247], ["O", "8j", 0.2311, 0.1675, 0.2061]], "relaxed_in": "r²SCAN+U (U = 2.4 eV on Ni and 1 eV on V)", "starting_structure": "a calculated one from the Open Quantum Materials Database"}, "values": {"electronic_permittivity": 4.91, "refractive_index": 2.22, "principal_refractive_indices": [2.168, 2.192, 2.284], "birefringence": 0.116, "reflectance_below_the_gap": 0.143, "electronic_polarisability_Å3_per_formula_unit": 17.5, "electronic_permittivity_tensor": [[5.11, 0, -0.18], [0, 4.7, 0], [-0.18, 0, 4.91]], "born_charges_e": [{"site": "Ni", "mean": 2.64, "tensor": [[2.37, 0, -0.13], [0, 2.6, 0], [-0.1, 0, 2.95]]}, {"site": "V", "mean": 5.54, "tensor": [[7.09, 0, -0.58], [0, 4.7, 0], [-0.44, 0, 4.84]]}, {"site": "O1", "mean": -3.22, "tensor": [[-7.66, 0, 2.22], [0, -0.63, 0], [2.31, 0, -1.38]]}, {"site": "O2", "mean": -2.37, "tensor": [[-2.6, 0, -1.22], [0, -1.15, 0], [-0.88, 0, -3.35]]}, {"site": "O3", "mean": -2.1, "tensor": [[-1.52, -0.18, 0.41], [0.04, -2.92, 1.59], [0.13, 1.68, -1.88]]}]}, "ground_state": {"method": "r²SCAN+U", "program": "dft", "energy_above_hull_meV_per_atom": 51, "magnetic_order": "antiferromagnetic"}, "notes_on_the_results": {"notes": ["The remaining notes are on the crystal's structure and ground state.", "The crystal lies 51 meV per atom above another structure of this formula, a measured one (COD 9007601) in space group P2_1/c."]}, "run_times": {"this_property": ["HSE06 single point (22 atoms, 18 k-points, spin-polarised): 24 s on 16 vCPUs (AMD EPYC).", "HSE06 DFPT permittivity and Born charges with their ground state (22 atoms, 18 k-points, further k-points of its own for the field's response, spin-polarised): 4.4 min on 32 vCPUs (AMD EPYC).", "Together these used 2.5 vCPU-hours."]}}